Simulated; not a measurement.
{"formula": "Sc4CuAu2Ga", "space_group": "R-3m", "property": "Mössbauer parameters", "of": {"nucleus": "197Au"}, "method": {"name": "r²SCAN", "program": "dft", "known_error": "Those of linear gold(I) were 11 to 38% too small, and those of square-planar gold(III) up to 1.9 mm/s off, most of all where the measured one is near zero."}, "notes": ["Spin–orbit coupling is left out, which can move the gradients at and beside Au. In our tests it moved some heavy elements' by next to nothing, and Bi's in Bi₂Se₃ by over half.", "The line was fitted to shifts from −1.47 to +2.45 mm/s, so one outside that range may be further off."], "values": {"sites": {"Au": {"isomer_shift_mm_per_s": null, "quadrupole_splitting_mm_per_s": 0.04, "Vzz_1e21_V_per_m2": 0.35, "asymmetry": 0, "Vzz_axis": "along c (towards a neighbouring Sc)"}}}, "structure": {"cell": {"a": 4.729, "c": 23.178}, "sites": [["Sc", "6c", 0, 0, 0.1228], ["Sc", "6c", 0, 0, 0.373], ["Cu", "3a", 0, 0, 0], ["Au", "6c", 0, 0, 0.2497], ["Ga", "3b", 0, 0, 0.5]], "relaxed_in": "r²SCAN", "starting_structure": "a calculated one from the Alexandria database"}, "ground_state": {"method": "r²SCAN", "program": "dft", "energy_above_hull_meV_per_atom": 36, "magnetic_order": "none"}, "notes_on_the_results": {"notes": ["The parameters are for atoms at rest. Velocities are for the γ ray of 77.3 keV. The splitting has the sign of eQVzz, for the ground level's tabulated quadrupole moment Q of +547 mb (Stone, IAEA, INDC(NDS)-0833, 2021).", "At Au the isomer shift comes out as +5.58 mm/s.", "By Löwdin's projections in the DFT code, Au's d orbitals hold 9.56 electrons, and dxy + dx²−y² − (dxz + dyz)/2 − dz² is 0.00, with z along the axis of Vzz. These counts move charge from anions to cations, so they compare only between sites with like neighbours, and to about 0.03 electron. A positive imbalance makes Vzz more positive, but uneven p orbitals, which aren't counted, often outweigh it.", "The isomer shift is against a source in Pt, from the density at the nucleus by a straight line that is fitted to the measured shifts of 12 sites. It misses those by nearly a fifth of their range, so the shift isn't given as a value."]}, "run_times": {"this_property": ["r²SCAN single point with electric field gradients (8 atoms, 2,916 k-points): 2.5 min on 4 vCPUs (Intel Xeon).", "r²SCAN single point with electric field gradients on a coarser k-mesh as a check (8 atoms, 1,372 k-points): 26 s on 4 vCPUs (Intel Xeon).", "r²SCAN single point (8 atoms, 784 k-points): 30 s on 4 vCPUs (AMD EPYC).", "Together these used 14 vCPU-minutes."]}}